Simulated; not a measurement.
{"formula": "Y5Rh4Ir", "space_group": "P4/mmm", "property": "surface energy and work function", "of": {"face": "(0 0 1)", "terminations": ["Y, with Ir at 1.70 Å beneath it as cut", "Rh, with Y at 1.68 Å, Rh at 3.39 Å, Y at 5.09 Å, Rh at 6.79 Å, Y at 8.49 Å and Rh at 10.18 Å beneath it as cut"]}, "method": {"name": "r²SCAN on a slab", "program": "dft", "known_error": "In our r²SCAN tests on four faces of Fe and Ni, work functions were 0.25 to 1.0 eV too low, and Fe's mean surface energy matched measurement; other magnets' are untested."}, "notes": ["The slab was started in the crystal's magnetic order, and no other was tried at the face.", "The surface stress is rough: in our test on one face of a metal, it went from 0.8 to 1.9 N/m with the mesh and the thickness.", "The cut breaks 34.2 Y–Rh (2.97 Å), 8.5 Rh–Ir (3.42 Å) and 8.5 Y–Y (3.41 Å) bonds per nm², for the two new faces together.", "The slab's two sides differ, so its energy and stress are their means, and any pair of numbers is in the order of the terminations.", "The slab is bare and stoichiometric. A learned potential (PET-OMat) chose its cut and starting positions, from which r²SCAN relaxed it, with its middle held. A reconstruction may have been missed, and no other thickness was tried.", "The values leave out spin–orbit coupling."], "caution": "Some of these results are doubtful; see the notes after them.", "structure": {"cell": {"a": 3.422, "c": 17.025}, "sites": [["Y", "1a", 0, 0, 0], ["Y", "2g", 0, 0, 0.1999], ["Y", "2g", 0, 0, 0.4004], ["Rh", "2h", 0.5, 0.5, 0.0999], ["Rh", "2h", 0.5, 0.5, 0.2989], ["Ir", "1d", 0.5, 0.5, 0.5]], "relaxed_in": "r²SCAN", "starting_structure": "a calculated one from the Alexandria database", "slab": {"atoms": 10, "thickness_A": 17.0, "surface_cell": {"a": 3.42, "b": 3.42, "gamma": 90.0}}}, "values": {"mean_surface_energy_J_per_m2": 1.88, "work_function_eV": [3.55, 4.07], "mean_tensile_surface_stress_averaged_over_directions_N_per_m": -0.7, "outer_atoms_move_out_from_slab_middle_A": [{"Y": -0.05}, {"Rh": -0.44}]}, "ground_state": {"method": "r²SCAN", "program": "dft", "energy_above_hull_meV_per_atom": 7, "magnetic_order": "ferromagnetic", "kind_of_order_is_decided_in_this_method": false}, "notes_on_the_results": {"notes": ["The final run, on a finer mesh than the relaxation's, leaves forces of up to 0.09 eV/Å, so the moves are rough.", "Another cut of this face gives 1.64 J/m², as the mean of its two sides.", "Another cut of this face gives 1.65 J/m², as the mean of its two sides.", "Another cut of this face gives 1.83 J/m².", "The remaining notes are on the crystal's structure and ground state.", "The magnetic order is undecided, since the lowest states are too close to rank with confidence. DFT often gives a metal weak moments that the real one lacks, so this one's may not be real."]}, "run_times": {"this_property": ["The learned potential PET-OMat, first guess at the structure, which DFT may not use (10 atoms): 16 s on 4 vCPUs (Intel Xeon).", "The learned potential PET-OMat, screening and relaxations of candidate slabs, 3 runs (at most 96 atoms): from 23 s (1 face) to 1.9 min (15 faces) on 16 vCPUs (Intel Xeon), summing to 3.0 min.", "r²SCAN relaxation in a fixed cell, 7 runs (spin-polarised, cell with vacuum): from 24 s (10 atoms, 121 k-points, 3 steps) to 6.4 min (40 atoms, 33 k-points, 5 steps) on 16 vCPUs (Intel Xeon), summing to 13 min.", "r²SCAN single point, 12 runs: from 28 s (10 atoms, 1,024 k-points, spin-polarised) to 5.7 min (40 atoms, 64 k-points, spin-polarised, cell with vacuum) on 16 vCPUs (Intel Xeon), summing to 19 min.", "Together these used 9.2 vCPU-hours.", "These runs were for 6 cuts of its faces together."]}}